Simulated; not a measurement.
{"formula": "BaCaHgBi2", "space_group": "Cmc2_1", "property": "Bader charges", "method": {"name": "r²SCAN+rVV10, with Bader's analysis of the density", "program": "our DFT code", "known_error": "In our tests on over 100 crystals, our DFT code's and VASP's mean charges of an element differed by 0.01 e in the median, and by about 0.3 e at most, in perchlorates, where our DFT code's match a calculation with all the electrons."}, "notes": ["Sites are numbered by element in the order of the structure's list, and are given only where an element's atoms differ by 0.05 e or more.", "A Bader charge is not an oxidation state: in a salt it's usually smaller, and in an alloy it also counts how the atoms share the space.", "Our own script averages the atoms' charges, and gives any maximum of the density on a bond between two like atoms of a non-metal or metalloid to those atoms.", "Electrons between the atoms, as in an electride, count as an atom's unless the density has a maximum there.", "The values leave out spin–orbit coupling."], "caution": "The crystal's structure or ground state is in some doubt; see the notes after the results.", "structure": {"cell": {"a": 4.827, "b": 18.833, "c": 7.511}, "sites": [["Ba", "4a", 0, 0.1985, 0], ["Ca", "4a", 0, 0.0146, 0.3159], ["Hg", "4a", 0, 0.4033, 0.1576], ["Bi", "4a", 0, 0.1657, 0.5161], ["Bi", "4a", 0, 0.4378, 0.5475]], "relaxed_in": "r²SCAN+rVV10", "starting_structure": "a calculated one from the Open Quantum Materials Database"}, "values": {"mean_charges_e": {"Ba": 1.29, "Ca": 1.39, "Hg": -0.46, "Bi": -1.11}, "charges_of_unlike_sites_e": {"Bi1": -1.01, "Bi2": -1.21}, "mean_basin_volumes_Å3": {"Ba": 31.0, "Ca": 15.5, "Hg": 31.1, "Bi": 46.6}}, "ground_state": {"method": "r²SCAN+rVV10", "program": "our DFT code", "energy_above_hull_meV_per_atom": 0, "magnetic_order": "none"}, "notes_on_the_results": {"notes": ["The remaining notes are on the crystal's structure and ground state.", "The ground state's bands, in r²SCAN+rVV10, touch or overlap only slightly, and that functional can close a real gap.", "Spin–orbit coupling takes the ground state's density of states at the Fermi level from 0.00 to 0.03 per eV per atom."]}, "run_times": {"this_property": ["Our DFT code, r²SCAN+rVV10 single point with Bader charges (10 atoms, 320 k-points): 20 s on 16 vCPUs (Intel Xeon)."]}}